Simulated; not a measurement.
{"material": "amorphous SiO₂/largely crystalline HfO₂ with an oxide layer of 75% V and 25% Lu", "family": "dipole layers between amorphous silica and largely crystalline hafnia", "design": {"dopant": "Lu", "codopant": "V", "share": 75}, "added_cations_1e14_per_cm2": {"Lu": 1.81, "V": 5.44}, "method": "Learned potentials made this structure. NEP89 quenched the two films, and PET-MAD relaxed them, and then, with every mass set to 25 u, melted the middle of the stack at 5000 K, held it at 3200 K for 4.5 ps, cooled it to 1400 K in 9 ps and then to 100 K, and relaxed it. r²SCAN at 500 eV (PAW, Γ point, dipole correction) then relaxed it for up to 12 steps, towards 0.12 eV/Å. Atoms tagged 0 stayed where the potentials put them, and those tagged 2 moved as one body. The undoped stacks' and crystalline oxides' values were calculated beforehand in the DFT code, with the same PAW files. A threshold shift is the vacuum step of a blank, which is the same stack with a layer of HfO₂, less this stack's.", "check_against_measurements": "This method missed its check: for six elements, differences between mean shifts were 0.32 V off, where 0.25 was allowed and predicting no change gives 0.44. That supports a large change's direction, and not its size. The other quantities are unchecked. No measured shift was compared for Lu. No measured shift was compared for V.", "limits": "There is no silicon channel, gate metal or fixed charge, and the layer was put at the interface by hand. The potentials have no explicit long-range electrostatics. PET-MAD's energies favour large dipoles more than r²SCAN's do, so it probably exaggerates differences between layers. The slab's free faces can set its gap. The melt's height is fixed by an assumed volume for each oxide, which the added thickness mostly repeats.", "note": "This is one small glass. Its step scatters from glass to glass by 0.6 to 1.2 V, depending on the layer, so only the mean of many is a prediction. A state's shares are as the DFT code divides it among the atoms, and another division would give other shares.", "zero_of_the_shifts": "The blank only adds HfO₂ to HfO₂, which should shift nothing, yet its vacuum step lies 0.26 ± 0.05 V from that of the stack with no layer, for an unknown cause. So the zero of these shifts is unsure by about that much, and those from the blank were mostly more negative than the measured ones. This layer's mean shift is negative from the blank and positive from the stack with no layer, so the calculation doesn't show which way it moves a threshold.", "threshold_shift_of_all_cells_V": {"mean": -0.112, "standard_error": 0.066, "cells": 127, "mean_from_the_stack_with_no_layer": 0.15}, "r2SCAN": {"vacuum_step_hafnia_less_silica_eV": -1.525, "slab_gap_eV": 2.234, "highest_filled_state_shares": {"O": 0.92, "Si": 0.02, "Hf": 0.01, "Lu": 0.04, "V": 0.01}, "lowest_empty_state_shares": {"O": 0.28, "Si": 0.0, "Hf": 0.02, "Lu": 0.0, "V": 0.7}, "threshold_shift_V": -0.151, "largest_force_left_eV_per_angstrom": 1.658, "dopants": {"Lu": {"effective_coordination_number": 5.29, "oxygen_bond_angstrom": 2.204, "share_of_its_oxygens_on_Si": 0.33, "share_of_its_oxygens_on_Hf": 0.42}, "V": {"effective_coordination_number": 3.69, "oxygen_bond_angstrom": 1.721, "share_of_its_oxygens_on_Si": 0.09, "share_of_its_oxygens_on_Hf": 0.55}}, "Si_O_Si_bridges": 46, "oxygens_on_one_Si": 4, "O_O_bonds": 0}, "structure_from_the_learned_potentials": {"cell_angstrom": [10.5, 10.5, 30.0], "elements": "O O O O Si O O Si Si Si O O Si O O O O Si Si O O O O O Si Si O Si O O O O O Si Si Si O Si Si Si Si O O O O O O Si O O O O O O O O O O Si Si Si O O Si O O Si O O O Si O O O Hf O O Hf O O O Hf O O Hf O Hf Hf O O O O Hf Hf Hf O O O Hf Hf O O O O O O O Hf Hf Hf Hf O O Hf Hf O O O O Hf O O Hf Hf O Hf O Hf O O O Hf O O O O O O Hf O O O O O Lu O O O O Lu O O V O O O O O O V O O V V V O V O O O", "tags": "01001011111001110110111010011010100000000111001001101010000100000110111021211212122221222112111221122222221111111222111112112112121212122222121111111111111111111111111111", "positions_angstrom": [[6.782, 2.084, 7.594], [9.451, 1.816, 17.042], [2.41, 1.189, 8.391], [6.141, 0.869, 5.354], [0.747, 6.002, 12.56], [6.708, 7.78, 6.622], [5.908, 7.416, 12.156], [10.494, 0.872, 11.604], [10.434, 5.331, 9.932], [6.949, 8.711, 12.054], [0.44, 6.158, 16.053], [4.824, 8.987, 5.475], [7.979, 6.825, 7.04], [5.159, 2.165, 12.118], [7.124, 6.025, 10.311], [1.203, 5.635, 10.985], [10.348, 5.186, 8.276], [2.496, 0.366, 9.822], [8.192, 7.21, 9.903], [9.706, 1.882, 7.996], [1.439, 0.955, 10.873], [8.163, 8.657, 13.096], [9.592, 6.644, 10.395], [5.014, 4.557, 7.791], [5.326, 0.753, 11.225], [10.426, 5.354, 6.66], [1.465, 5.712, 6.208], [9.491, 3.63, 12.089], [2.171, 9.336, 9.402], [2.702, 5.34, 8.486], [9.739, 3.976, 10.497], [10.083, 3.88, 6.104], [10.292, 2.242, 12.434], [9.359, 0.531, 8.83], [7.016, 2.098, 5.981], [4.957, 0.007, 6.082], [5.346, 5.989, 5.532], [6.513, 0.741, 8.451], [1.21, 9.049, 8.114], [5.143, 7.518, 6.142], [9.977, 2.309, 6.45], [7.638, 8.566, 10.579], [2.484, 1.333, 14.116], [2.895, 3.495, 12.448], [9.336, 6.486, 6.165], [7.905, 10.429, 8.469], [3.892, 0.354, 10.636], [2.366, 6.455, 7.359], [0.948, 1.643, 6.115], [6.06, 10.094, 12.087], [6.194, 1.184, 9.953], [7.331, 5.355, 7.23], [0.089, 7.471, 12.731], [8.602, 1.874, 5.641], [4.058, 3.579, 10.056], [1.222, 7.476, 7.904], [6.362, 3.542, 5.581], [3.753, 7.246, 7.005], [2.174, 0.802, 6.795], [5.768, 6.11, 11.202], [5.979, 4.816, 6.51], [10.334, 9.829, 8.389], [5.356, 10.391, 7.68], [4.13, 4.898, 9.107], [1.809, 9.721, 6.767], [4.611, 6.125, 10.061], [4.274, 3.512, 11.65], [3.577, 0.885, 5.974], [9.395, 0.829, 10.404], [5.338, 4.741, 12.093], [9.808, 8.764, 13.361], [8.545, 7.534, 8.36], [7.665, 5.644, 22.82], [1.154, 7.229, 18.715], [2.413, 6.763, 23.116], [2.413, 6.979, 20.984], [10.154, 4.85, 12.941], [9.415, 1.511, 23.117], [2.917, 5.214, 16.846], [7.663, 8.17, 22.627], [6.097, 4.356, 20.316], [4.163, 4.179, 24.216], [4.155, 2.922, 22.633], [5.913, 8.135, 24.579], [2.413, 1.514, 23.118], [8.399, 4.115, 16.946], [5.915, 6.761, 23.111], [4.162, 9.428, 24.214], [2.416, 5.329, 24.646], [2.394, 1.751, 20.908], [5.669, 9.52, 20.628], [0.66, 8.169, 22.63], [7.909, 3.249, 20.631], [0.613, 3.256, 20.51], [2.23, 0.53, 18.874], [5.916, 5.327, 24.64], [0.661, 2.92, 22.635], [2.768, 9.411, 20.0], [0.613, 3.056, 17.098], [5.914, 1.512, 23.116], [9.414, 2.884, 24.588], [2.411, 8.136, 24.586], [5.913, 0.076, 24.643], [2.414, 0.078, 24.644], [4.163, 0.397, 22.824], [7.663, 2.92, 22.632], [2.431, 7.64, 15.728], [2.426, 5.626, 19.093], [6.21, 0.502, 19.37], [9.387, 0.605, 18.851], [4.17, 8.182, 20.563], [0.369, 10.048, 19.743], [5.914, 6.968, 21.009], [0.663, 9.425, 24.215], [7.664, 9.424, 24.213], [9.414, 0.074, 24.644], [4.172, 3.33, 14.873], [4.286, 1.254, 19.057], [4.306, 6.694, 19.142], [7.549, 8.211, 20.42], [9.419, 7.539, 20.857], [7.664, 0.395, 22.826], [4.06, 2.84, 20.492], [4.074, 3.51, 16.975], [9.413, 8.133, 24.582], [0.788, 8.236, 20.399], [0.591, 1.901, 18.916], [7.665, 4.178, 24.213], [5.919, 5.351, 17.544], [9.413, 5.327, 24.642], [6.861, 5.108, 14.983], [0.664, 4.176, 24.219], [2.353, 4.329, 20.702], [5.912, 2.887, 24.584], [9.47, 4.39, 20.582], [0.664, 0.393, 22.825], [0.666, 5.642, 22.826], [2.412, 2.886, 24.589], [9.416, 6.761, 23.113], [4.155, 8.172, 22.63], [9.453, 1.82, 20.983], [4.163, 5.646, 22.825], [10.103, 8.901, 14.904], [5.927, 1.835, 20.976], [6.479, 3.357, 13.819], [7.953, 3.474, 12.466], [7.121, 0.481, 17.396], [10.322, 10.069, 12.512], [5.977, 2.803, 17.015], [0.574, 8.468, 16.68], [7.503, 1.972, 15.103], [7.734, 2.081, 19.04], [5.933, 5.765, 19.334], [3.991, 4.088, 18.903], [9.228, 9.421, 17.593], [6.595, 8.662, 18.419], [7.487, 6.35, 19.285], [2.51, 2.307, 17.282], [6.88, 9.107, 15.667], [1.966, 6.093, 15.474], [8.128, 6.975, 16.706], [0.862, 4.371, 18.562], [2.584, 2.902, 14.145], [7.546, 2.053, 16.76], [7.404, 5.405, 16.533], [1.703, 10.113, 17.316], [7.633, 8.722, 17.0], [8.044, 10.13, 20.029], [1.311, 3.515, 15.201], [1.965, 5.879, 13.659]]}, "structure_after_r2SCAN": {"cell_angstrom": [10.5, 10.5, 30.0], "elements": "O O O O Si O O Si Si Si O O Si O O O O Si Si O O O O O Si Si O Si O O O O O Si Si Si O Si Si Si Si O O O O O O Si O O O O O O O O O O Si Si Si O O Si O O Si O O O Si O O O Hf O O Hf O O O Hf O O Hf O Hf Hf O O O O Hf Hf Hf O O O Hf Hf O O O O O O O Hf Hf Hf Hf O O Hf Hf O O O O Hf O O Hf Hf O Hf O Hf O O O Hf O O O O O O Hf O O O O O Lu O O O O Lu O O V O O O O O O V O O V V V O V O O O", "tags": "01001011111001110110111010011010100000000111001001101010000100000110111021211212122221222112111221122222221111111222111112112112121212122222121111111111111111111111111111", "positions_angstrom": [[6.782, 2.084, 7.594], [9.922, 2.222, 16.625], [2.41, 1.189, 8.391], [6.141, 0.869, 5.354], [0.835, 6.084, 12.457], [6.708, 7.78, 6.622], [5.887, 7.419, 12.137], [10.485, 0.879, 11.62], [10.457, 5.364, 9.906], [6.933, 8.698, 12.027], [0.976, 6.308, 15.913], [4.824, 8.987, 5.475], [7.979, 6.825, 7.04], [5.243, 2.166, 12.1], [7.092, 6.035, 10.264], [1.246, 5.76, 10.878], [10.348, 5.186, 8.276], [2.499, 0.361, 9.822], [8.177, 7.204, 9.894], [9.706, 1.882, 7.996], [1.429, 0.904, 10.884], [8.164, 8.59, 13.055], [9.562, 6.626, 10.417], [5.014, 4.557, 7.791], [5.338, 0.751, 11.228], [10.426, 5.354, 6.66], [1.465, 5.712, 6.208], [9.581, 3.683, 12.061], [2.19, 9.33, 9.391], [2.702, 5.34, 8.486], [9.867, 3.974, 10.471], [10.083, 3.88, 6.104], [10.317, 2.27, 12.412], [9.359, 0.531, 8.83], [7.016, 2.098, 5.981], [4.957, 0.007, 6.082], [5.346, 5.989, 5.532], [6.513, 0.741, 8.451], [1.21, 9.049, 8.114], [5.143, 7.518, 6.142], [9.977, 2.309, 6.45], [7.627, 8.567, 10.56], [2.574, 1.33, 14.119], [2.945, 3.431, 12.369], [9.336, 6.486, 6.165], [7.905, 10.429, 8.469], [3.893, 0.381, 10.643], [2.366, 6.455, 7.359], [0.948, 1.643, 6.115], [6.06, 10.08, 12.084], [6.204, 1.168, 9.952], [7.331, 5.355, 7.23], [0.152, 7.53, 12.772], [8.602, 1.874, 5.641], [4.105, 3.56, 10.026], [1.222, 7.476, 7.904], [6.362, 3.542, 5.581], [3.753, 7.246, 7.005], [2.174, 0.802, 6.795], [5.756, 6.117, 11.176], [5.979, 4.816, 6.51], [10.334, 9.829, 8.389], [5.356, 10.391, 7.68], [4.13, 4.898, 9.107], [1.809, 9.721, 6.767], [4.58, 6.135, 10.058], [4.351, 3.49, 11.618], [3.577, 0.885, 5.974], [9.394, 0.79, 10.416], [5.368, 4.745, 12.062], [9.772, 8.77, 13.356], [8.545, 7.534, 8.36], [8.159, 6.399, 22.42], [1.681, 7.96, 18.316], [2.907, 7.518, 22.717], [2.88, 7.686, 20.574], [10.298, 4.908, 12.881], [9.909, 2.266, 22.718], [3.578, 5.638, 16.21], [8.157, 8.925, 22.228], [6.389, 4.956, 20.065], [4.657, 4.934, 23.817], [4.649, 3.678, 22.234], [6.408, 8.89, 24.18], [2.907, 2.269, 22.718], [9.096, 4.445, 16.386], [6.409, 7.516, 22.712], [4.657, 10.183, 23.815], [2.91, 6.084, 24.247], [2.895, 2.475, 20.471], [6.098, 10.15, 19.78], [1.154, 8.924, 22.231], [8.406, 4.06, 20.231], [1.103, 3.953, 20.127], [2.651, 1.301, 18.454], [6.411, 6.082, 24.241], [1.156, 3.675, 22.236], [3.263, 10.169, 19.61], [0.783, 3.856, 16.741], [6.409, 2.267, 22.717], [9.908, 3.639, 24.189], [2.905, 8.891, 24.186], [6.408, 0.831, 24.244], [2.909, 0.833, 24.245], [4.657, 1.152, 22.425], [8.157, 3.674, 22.233], [2.741, 8.09, 15.197], [2.925, 6.312, 18.823], [6.685, 1.348, 18.973], [9.842, 1.213, 18.494], [4.638, 8.878, 20.124], [0.874, 10.822, 19.42], [6.412, 7.704, 20.602], [1.158, 10.18, 23.816], [8.158, 10.179, 23.814], [9.909, 0.829, 24.245], [4.418, 3.377, 14.66], [4.82, 2.236, 18.44], [4.804, 7.385, 18.727], [8.069, 8.838, 19.922], [9.938, 8.254, 20.431], [8.158, 1.15, 22.427], [4.543, 3.646, 20.112], [4.527, 3.869, 16.7], [9.907, 8.888, 24.183], [1.289, 8.987, 20.007], [0.934, 2.64, 18.517], [8.159, 4.933, 23.814], [6.496, 5.817, 17.285], [9.907, 6.082, 24.243], [7.199, 5.506, 14.536], [1.158, 4.931, 23.82], [2.874, 5.056, 20.424], [6.407, 3.642, 24.185], [10.007, 5.13, 20.246], [1.158, 1.148, 22.426], [1.16, 6.397, 22.427], [2.907, 3.642, 24.19], [9.91, 7.516, 22.714], [4.649, 8.927, 22.231], [9.903, 2.579, 20.613], [4.657, 6.401, 22.426], [9.972, 8.876, 14.968], [6.35, 2.504, 20.611], [6.585, 3.543, 13.812], [8.04, 3.614, 12.39], [7.487, 1.127, 17.069], [10.302, 10.118, 12.612], [6.57, 3.501, 16.213], [1.211, 9.011, 16.43], [8.044, 2.149, 14.67], [8.229, 2.851, 18.66], [6.408, 6.34, 18.984], [4.393, 4.843, 18.492], [9.863, 10.005, 17.292], [7.66, 8.793, 17.922], [8.034, 6.629, 19.142], [2.774, 2.959, 16.936], [7.524, 9.59, 15.389], [2.416, 6.461, 15.107], [8.591, 7.117, 16.186], [1.406, 5.083, 18.278], [2.777, 2.897, 14.087], [8.129, 2.506, 16.254], [7.845, 5.634, 16.064], [2.24, 10.704, 16.981], [8.52, 8.996, 16.406], [8.457, 10.806, 19.628], [1.456, 3.718, 14.861], [2.192, 6.057, 13.37]]}, "run_times": ["melt and quench of 2 cells with the learned potential PET-MAD, 64 runs (170 atoms): 2,165 to 5,495 s each on 4 vCPUs (AMD EPYC, Intel Xeon).", "r²SCAN relaxation, 128 runs (170 atoms): 115 to 897 s each on 16 vCPUs (AMD EPYC, Intel Xeon).", "HSE06 single point, 4 runs (170 atoms): 672 to 1,406 s each on 16 vCPUs (AMD EPYC, Intel Xeon)."]}